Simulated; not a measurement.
{"formula": "RbAuThTe3", "space_group": "Cmcm", "property": "orbital make-up of the electronic states", "method": {"name": "r²SCAN+rVV10, with Löwdin's projections of the states", "program": "our DFT code", "known_error": "In our tests on 61 crystals, our DFT code and VASP agreed within 0.05 eV on a centre and 1 point on a share nine times in ten, but another choice of orbitals often changes a share by 10 to 60% of itself, and typically moves a centre by 0.1 eV, or by 0.3 for an early metal's d and 0.7 for a metal's p."}, "notes": ["Our DFT code projects the states on free atoms' orbitals, made orthogonal by Löwdin's method, and our own script averages over energy, so counts and shares are approximate.", "A shell's centre is the mean energy of the middle 80% of its filled states, over all its element's atoms, and its marks are the means around their 10% and 90% points. Its count includes its share of the bonds, so a formally empty shell has one too.", "Energies are from the valence-band top, and states are counted down to −12 eV, or −17 for Rb 4p, Th 6d, Te 5s and Te 5p. A shell may have gaps between its marks, so its centre is a mean and needn't be a level. Weight in a distant band can pull a mark far out, and the centre too.", "The shares of the highest filled and the lowest empty state are means over any states that are degenerate with them. Those within 0.3 eV can differ, since a flatter band nearby can outweigh that state.", "In reality the 5f states of Th are much changed by spin–orbit coupling and by correlation, which are left out, so their figures are only a rough guide.", "The rest of the states lies in shells that aren't named, such as most elements' outer s, or in no orbital, as between the atoms. Most metals' empty p shells aren't projected on, so their neighbours' counts and shares take in part of that weight.", "The d shell of Th is wide enough to take in part of the neighbours' states, so its weight in the filled states can be too high.", "The f shell of Th is empty in the free atom, so its count is mixed in from other states, and its weight in the filled states depends much on the projection.", "r²SCAN puts the empty f levels of Th too low, so their share of the lowest empty states can be too high.", "The remaining notes are on the crystal's structure and ground state.", "The gap in r²SCAN+rVV10 is typically 20 to 30% too narrow, by our tests."], "structure": {"cell": {"a": 4.467, "b": 15.977, "c": 11.553}, "sites": [["Rb", "4c", 0, 0.2473, 0.25], ["Au", "4c", 0, 0.5341, 0.25], ["Th", "4a", 0, 0, 0], ["Te", "4c", 0, 0.9263, 0.25], ["Te", "8f", 0, 0.3667, 0.5536]], "relaxed_in": "r²SCAN+rVV10", "starting_structure": "a calculated one from the Open Quantum Materials Database"}, "values": {"filled_shells": {"Rb 4p": {"electrons_per_atom": 6.0, "centre_eV": -11.35, "lower_mark_eV": -11.6, "upper_mark_eV": -10.8}, "Au 5d": {"electrons_per_atom": 9.7, "centre_eV": -3.97, "lower_mark_eV": -4.7, "upper_mark_eV": -1.7}, "Th 6d": {"electrons_per_atom": 2.5, "centre_eV": null, "lower_mark_eV": null, "upper_mark_eV": -1.2}, "Th 5f": {"electrons_per_atom": 0.6, "centre_eV": -1.28, "lower_mark_eV": -4.3, "upper_mark_eV": -0.5}, "Te 5s": {"electrons_per_atom": 1.7, "centre_eV": -10.76, "lower_mark_eV": -11.5, "upper_mark_eV": -8.4}, "Te 5p": {"electrons_per_atom": 4.6, "centre_eV": -2.23, "lower_mark_eV": -4.5, "upper_mark_eV": -0.7}}, "shares_within_0.3_eV_of_the_valence_band_top_percent": {"Te 5p": 65, "Au 5d": 18, "Th 5f": 12, "Th 6d": 3, "the rest": 2}, "shares_within_0.3_eV_of_the_conduction_band_bottom_percent": {"Th 6d": 70, "Te 5p": 10, "Th 5f": 8, "Au 5d": 1, "Te 5s": 1, "the rest": 10}, "shares_of_the_highest_filled_state_percent": {"Te 5p": 66, "Au 5d": 17, "Th 5f": 16, "the rest": 2}, "shares_of_the_lowest_empty_state_percent": {"Th 6d": 71, "Te 5p": 9, "Au 5d": 2, "Te 5s": 2, "the rest": 16}}, "ground_state": {"method": "r²SCAN+rVV10", "program": "our DFT code", "energy_above_hull_meV_per_atom": 0, "magnetic_order": "none"}, "notes_on_the_results": {"notes": ["Part of Th 6d lies far down, among the s bands, which pull its lower mark down to −9.5 eV, and can pull its centre too, which comes out at −3.15 eV, so neither is given as a value.", "The highest energy at which Rb 4p holds most of the states is −11.12 eV, with no empty range between that and the next filled states.", "These states are calculated without spin–orbit coupling, which would split Au 5d, Rb 4p, Te 5p, Th 5f and Th 6d."]}, "run_times": {"this_property": ["Our DFT code, r²SCAN+rVV10 single point with density of states (12 atoms, 108 k-points, 845-point k-mesh for the density of states): 83 s on 16 vCPUs (Intel Xeon)."]}}